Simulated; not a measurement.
{"formula": "Ba2SiO4", "space_group": "Pnma", "property": "the band gap in LAK, TASK, mTASK or HLE17, semilocal stand-ins for a hybrid", "method": {"name": "a meta-GGA made for gaps, starting from the crystal as relaxed in r²SCAN", "program": "VASP 6.6.1", "settings": {"functional": "LAK"}, "run_in": "LAK", "in_general": "Each meta-GGA is self-consistent on the ground state's structure and magnetic order, without spin–orbit coupling. Against measured gaps, our mean signed errors for s–p semiconductors and for insulators over 4.5 eV were: TASK +0.1 and −0.5 eV, mTASK +0.4 and +0.5, LAK −0.2 and −2.4, HLE17 −0.3 and −1.7, and r²SCAN −0.6 and −2.5. All were low for oxides with empty d shells, and TASK averaged −0.7 in oxides and fluorides. VASP gives the levels, and our own scripts find the band edges. Any check in GPAW calls Libxc through a wrapper of our own for LAK and HLE17, and makes some of its PAW files afresh."}, "structure": {"cell": {"a": 7.521, "b": 5.802, "c": 10.257}, "sites": [["Ba", "4c", 0.0086, 0.25, 0.1943], ["Ba", "4c", 0.3389, 0.25, 0.9155], ["Si", "4c", 0.272, 0.25, 0.5794], ["O", "4c", 0.194, 0.25, 0.4291], ["O", "4c", 0.4886, 0.25, 0.584], ["O", "8d", 0.1929, 0.0189, 0.6499]], "relaxed_in": "r²SCAN", "starting_structure": "a calculated one from the Materials Project"}, "values": {"band_gap_in_LAK_in_eV": 5.48, "excess_of_the_least_direct_gap_over_the_band_gap_in_LAK_in_eV": 0}, "notes_on_the_results": {"notes": ["Band gap in LAK, by VASP, on the structure that r²SCAN gave: 5.48 eV, direct, at Γ.", "Band gap in r²SCAN itself, by our DFT code in the ground state: 5.40 eV, direct, at Γ."]}, "run_times": {"this_calculation": ["VASP, LAK ground state and band-edge search (28 atoms, 24 k-points): 17 min on 16 vCPUs (AMD EPYC)."]}}